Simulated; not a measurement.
{"formula": "Na2NiPtO4", "space_group": "P2/m", "property": "relaxed structure and formation energy", "method": {"name": "r²SCAN+U (U = 2.4 eV on Ni)", "program": "our DFT code", "known_error": "On oxides and halides with a U in our tests, it missed measured formation enthalpies by 0.03 eV per atom and volumes by 1% on average. Its competing phases and elements may have used any of our builds. Put on one zero, their energies agreed within 0.13 meV per atom in nine of ten, but about one magnetic run in fifty ended in another state."}, "notes": ["A learned potential took the relaxation's first steps, and DFT finished it. No distortion of lower symmetry was looked for, except any that an order of spins or orbitals brings, so the crystal may be unstable against one.", "The values with spin–orbit coupling rest on a further run, with no atom moved and the spins started along c. All the others leave it out. In our tests on six compounds, our DFT code and VASP differed by 0.01 eV per atom on average in the coupling's effect on the formation energy.", "The hull is built from a list of measured and predicted phases of these elements, in the same method. Most of those were relaxed by a learned potential and then loosely by DFT, which in a few left the potential's cell as it was.", "The energies of the metals with a U, and of O₂, F₂ and Cl₂, each have a shift that is fitted to measured formation enthalpies.", "A label such as Na1 counts that element's sites, in the structure's order.", "The formation energy is relative to bcc Na, Ni's fitted energy, fcc Pt and O₂'s fitted energy.", "Our list of phases has no other structure of this formula, so none was compared.", "Its gap is called direct or indirect in the zone of the magnetic cell, which is twice as large as the crystal's primitive cell and folds its bands.", "In our tests on oxides of divalent Mn or Ni, the gap in r²SCAN with a U was mostly too narrow, by up to 1.8 eV.", "r²SCAN+U can choose the wrong magnetic order, or give one to a crystal that really has none."], "values": {"formation_energy_eV_per_atom": -1.371, "energy_above_hull_meV_per_atom": 0, "band_gap_eV": 1.4, "gap_is_direct": false, "least_direct_gap_eV": 1.46, "density_g_per_cm3": 7.02, "volume_Å3_per_atom": 10.75, "magnetic_order": "antiferromagnetic", "kind_of_order_is_decided_in_this_method": true, "net_moment_μB_per_formula_unit": 0.0, "formation_energy_with_spin_orbit_eV_per_atom": -1.382, "band_gap_with_spin_orbit_eV": 1.48, "dimensions_of_bonding": 3, "is_polar": false, "nearest_neighbours_Å": {"Pt–O": 2.04, "Ni–O": 2.09, "Na–O": 2.33}, "neighbours": {"Na1": "6 O (2 at 2.38 and 4 at 2.39 Å) [NaO₆ octahedron, angles 81 to 99°]", "Na2": "6 O (2 at 2.33 and 4 at 2.34 Å) [NaO₆ octahedron, angles 81 to 99°]", "Ni": "6 O (4 at 2.09 and 2 at 2.12 Å) [NiO₆ octahedron, angles 82 to 98°]", "Pt": "6 O (4 at 2.04 and 2 at 2.05 Å) [PtO₆ octahedron, angles 82 to 98°]", "O1": "1 Pt at 2.05 Å, 2 Ni at 2.09 Å and 3 Na (2 at 2.34 and 1 at 2.38 Å)", "O2": "2 Pt at 2.04 Å, 1 Ni at 2.12 Å and 3 Na (1 at 2.33 and 2 at 2.39 Å)"}, "shortest_distances_of_other_pairs_Å": {"Na–Na": 3.09, "Ni–Ni": 3.09, "Pt–Pt": 3.09, "Ni–Pt": 3.1, "Na–Ni": 3.15, "Na–Pt": 3.15}, "lowest_mixture_of_other_formulas": [{"formula": "Na2PtO3", "space_group": "Fddd", "share_of_atoms": 0.75, "formation_energy_eV_per_atom": -1.409, "structure_is_from": "the Materials Project"}, {"formula": "NiO", "space_group": "Fm-3m", "share_of_atoms": 0.25, "formation_energy_eV_per_atom": -1.234, "structure_is_from": "the Materials Project"}], "energy_above_that_mixture_meV_per_atom": -6}, "structure": {"cell": {"a": 5.363, "b": 3.091, "c": 5.487, "beta": 109.02}, "sites": [["Na", "1a", 0, 0, 0], ["Na", "1e", 0.5, 0.5, 0], ["Ni", "1f", 0, 0.5, 0.5], ["Pt", "1g", 0.5, 0, 0.5], ["O", "2m", 0.2407, 0, 0.7043], ["O", "2n", 0.2776, 0.5, 0.2999]], "relaxed_in": "r²SCAN+U (U = 2.4 eV on Ni)", "before_relaxation": {"source": "a calculated one from the Alexandria database", "space_group": "P2/m", "cell": {"a": 5.426, "b": 3.132, "c": 5.573, "beta": 108.96}, "sites": [["Na", "1a", 0, 0, 0], ["Na", "1e", 0.5, 0.5, 0], ["Ni", "1f", 0, 0.5, 0.5], ["Pt", "1g", 0.5, 0, 0.5], ["O", "2m", 0.2394, 0, 0.7033], ["O", "2n", 0.2776, 0.5, 0.3011]]}}, "notes_on_the_results": {"notes": ["Through its 6 O, Na1 shares edges with 6 Na, 4 Ni and 2 Pt, and corners with 6 Pt. Through its 6 O, Na2 shares edges with 6 Na, 2 Ni and 4 Pt, and corners with 6 Ni. Through its 6 O, Ni shares edges with 6 Na, 2 Ni and 4 Pt, and corners with 6 Na. Through its 6 O, Pt shares edges with 6 Na, 4 Ni and 2 Pt, and corners with 6 Na.", "Occupations of the d shells' natural orbitals, out of 1 for each spin, with U = 2.4 eV on Ni: Ni, majority 1.00 × 5 and minority 1.00, 0.99 × 2, 0.17, 0.13."]}, "run_times": {"relaxation_and_ground_state": ["The learned potential PET-OMat, first guess at the structure, which DFT may not use (8 atoms): 10 s on 4 vCPUs (AMD EPYC).", "Our DFT code, r²SCAN+U single point, 18 runs: from 9 s (8 atoms, 120 k-points, light settings) to 35 s (8 atoms, 432 k-points, spin-polarised) on 4 vCPUs (Intel Xeon), summing to 5.7 min.", "Our DFT code, r²SCAN+U single point, 2 runs (spin-polarised): 16 s (32 atoms, 32 k-points, light settings) and 32 s (16 atoms, 216 k-points) on 16 vCPUs (Intel Xeon).", "Our DFT code, r²SCAN+U relaxation (8 atoms, 96 k-points, spin-polarised, 6 steps): 20 s on 4 vCPUs (Intel Xeon).", "Our DFT code, r²SCAN+U single point with band energies, 3 runs (16 atoms, 216 k-points, spin-polarised): from 22 s (bands at 20 k-points) to 57 s (bands at 40 k-points) on 16 vCPUs (Intel Xeon), summing to 2.0 min.", "Our DFT code, r²SCAN+U single point with band energies (16 atoms, 40 k-points, bands at 12 k-points, spin-polarised): 28 s on 4 vCPUs (Intel Xeon).", "Our DFT code, r²SCAN+U+SOC single point with band energies (16 atoms, 40 k-points, bands at 12 k-points): 32 s on 16 vCPUs (Intel Xeon).", "Together these used 81 vCPU-minutes."]}}